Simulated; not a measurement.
{"film": "amorphous In–Ga–Zn oxide (In:Ga:Zn = 2:1:3)", "defect": "an oxygen vacancy", "series": "Oxygen vacancies in amorphous In–Ga–Zn oxide (In:Ga:Zn = 2:1:3), from site to site", "method": "Plane-wave PAW DFT in our DFT code, at the one k-point (¼, ¼, ¼) and at the film's own fixed lattice. r²SCAN found the structures, with the middle of a smooth cutoff at 330 eV in the searches and then at 540 eV. HSE06, DD-PBE0 and HISS are single points at those structures, at 510 eV. DD-PBE0 has 1/ε∞ = 0.26 of exact exchange, by the film's calculated ε∞, and HISS is a double range-separated hybrid. An even number of electrons was relaxed without spin, and then tested for a lower magnetic state in r²SCAN, but in the hybrids only at saddles with a narrow gap. \"HSE06, relaxed\" is no single point, but has each structure converged again in HSE06. At each charge DFT relaxed starting structures about the site, and for a full shell that stayed there a learned potential proposed more. The lowest form at the site was taken, which needn't be the lowest in the cell. Where hops were searched, it then settled, step by step, into any lower minimum that it reaches with its electrons kept, either over less than 0.2 eV or, if that minimum is no hop away, by a way no higher than its lowest hop. Values are for the settled form unless they say otherwise. A vacancy lies at that O site of the perfect film which is left over when all O are matched to those by the least movement, so it can move while trapped electrons stay on some of the same metals. An ionised one often settles at another site, and its main level then includes that move. Annealing, which wasn't done, would let an ionised one find lower sites and the glass close up further about it, and so raise its levels. A formation energy has the Fermi level at the conduction edge, counts O from ½O₂ and H from ½H₂ at rest, and has Kumagai and Oba's correction for a charge's images. A level (q/q′) is the Fermi level at which those charges tie. Levels are counted from the same method's conduction edge in the perfect cell, with its atoms at rest, so a negative one is in the gap and a positive one in the band. That edge is at Γ, from a 2×2×2 mesh. Electrons that spread over more than a quarter of the atoms are the band's, and give no value. Atoms' shares and charges, lengths and harmonic wavenumbers are r²SCAN's. A free energy adds the ideal gas and three modes for each atom that comes or goes, and no other change in the film's vibrations or edges. To see whether the glass itself had relaxed, each full shell's form was undone, with any missing O put back in the best of up to 25 holes. A form one hop away wasn't, and may include such a gain. It's the end of one of the lowest few hops, and others may end lower. In, Ga and Zn count as bonded to O within 2.65, 2.35 and 2.5 Å, and to H within 2.45, 2.2 and 2.25. A bond to O is broken or made if it passes that by 0.15 Å on both sides. Coordinates are in Å from the O, the vacant site, the H or the middle of two H.", "film's_making": "The film is modelled by 7 cubic, periodic and stoichiometric cells of 162 atoms, with no surface and no hydrogen of their own. A learned potential cooled each from a melt, at 10 K/ps from 1,900 to 700 K, at no pressure. 3 more of this film's cells were dropped for beginning to crystallise. r²SCAN relaxed the cells to zero pressure, though a cube keeps a shear stress of about 1 GPa, and aged them: it put a vacancy (neutral, and +2) or a proton at each O, or a hydride beside each metal atom, relaxed, undid that and relaxed again, and kept any form that was over 0.04 eV lower with no O–O or metal–metal bond. A wider search can still find lower ones. A sputtered or ALD film isn't made so, and its structure may differ.", "known_errors": "At 34 sites r²SCAN's search was repeated with twice the effort and another seed. Of their 60 forms, 49 kept their energy within 0.05 eV. Seven came out lower, by up to 0.4 eV (about 30% of r²SCAN's gap), and four higher, by up to 0.75. Forms in five compositions were relaxed again in cells eight times as large, in r²SCAN at the lower cutoff and with no new search. Some bare vacancies then gave their electrons to the band, and fell by 0.4 to 1.5 eV (30% of r²SCAN's gap or more), so the small cell can hold forms that a film wouldn't. They were all three neutral ones whose filled level lay within 0.3 eV of the conduction edge, three of 13 from there to 0.7, and seven of nine at +1 within 0.6, but none of 13 deeper forms. With electrons kept at the defect, 39 levels moved by 0.05 eV (root mean square; 4% of that gap), and 81 formation energies by 0.06, but 20 others, in which more than five atoms move over 0.5 Å, by 0.18 (15%). At the same structures, 16 r²SCAN levels differed in VASP by 0.04 eV, and 40 formation energies by 0.07 (root mean squares; 3 and 5% of the gap). From each method's conduction edge, 29 levels lay on average 0.57 eV higher in r²SCAN than in the RPA with G₀W₀'s edge, and 0.40 higher in HSE06 (19 and 14% of G₀W₀'s gap). DD-PBE0's and HISS's differed from the RPA's by 2 and 5% of it (root mean squares), though their gaps are 17% wider. Where the ionised vacancy barely stays at its site, how far it settles depends on the search. ", "lab_check": "We found no measured thermodynamic level or formation energy of this defect in an amorphous film, so those and their trends with composition are unchecked. In crystalline ZnO, each method makes the vacancy deep, with no stable +1 charge, as is observed. Its filled level's depth there was 32% (1.0 eV) less than its absorption peak's energy in HSE06, which misses our bar of 0.8 eV, and 9 to 11% less in DD-PBE0 and HISS. With no bar set, 53 neutral vacancies' filled levels in amorphous InGaZnO₄ were compared with the mean optical depths of states in two sorts of transistor, which were put down to vacancies only by comparison with DFT. On average HSE06's were 17 and 31% too shallow, DD-PBE0's 36 and 13% too deep, and HISS's within 15%. HSE06's gap of amorphous InGaZnO₄ is 21% under measured ones, and DD-PBE0's and HISS's are 8 to 9% over.", "cell": {"atoms": "In24 Ga12 Zn36 O90", "side_Å": 12.56, "film's_density_g/cm³": 6.06}, "site": "cell 6, site 121 (In2Zn), an O that was chosen at random, apart from its cell's others, but its defect then led to a lower form of the cell, in which it needn't be a typical one", "that_O_in_the_perfect_film": {"its_metals_(and_how_many_O_each_has)": "Zn at 1.91 Å (4 O), In at 2.10 Å (5 O), In at 2.11 Å (6 O)", "Bader_charge_e": -1.29, "electron's_potential_energy_over_the_mean_at_O_eV": 0.31, "atoms_within_3.5_Å_xyz": "O 0.00 0.00 0.00; Zn -1.31 -0.57 1.26; In -0.35 1.76 -1.10; In 1.16 -1.50 -0.93; O -1.20 0.35 -2.55; O -2.78 -0.84 0.02; Ga -2.06 -1.12 -1.74; O 2.94 -0.50 0.07; O 1.62 2.48 -0.53; Ga 0.01 1.10 2.84; O 1.67 -0.21 -2.54; O -1.78 1.23 2.16; O 1.15 -2.71 0.89; O -0.82 -2.54 -1.73; O -0.74 -1.05 3.04; O -2.10 2.54 -0.27; Zn 2.91 1.20 -1.22; O 1.64 0.16 3.03; Zn 1.34 -1.78 2.66; O 0.37 2.78 2.05"}, "cell's_gap_eV": {"r²SCAN": 1.08, "HSE06": 2.18, "DD-PBE0": 2.97, "HISS": 3.09, "HSE06, relaxed": 2.23}, "calculated_static_permittivity_in_the_correction": 14.4, "charges": [{"charge": "+2", "starting_structures": "30, of which 5 went to another place or bonding", "film's_change": {"furthest_move": "Zn by 1.47 Å", "move_over_0.5_Å": "3 Zn", "bonds_broken": "4 Zn–O", "bonds_made": "6 Zn–O"}, "atoms_within_3.5_Å_xyz": "In 1.24 -1.67 -1.08; In -0.47 2.02 -1.33; O -2.61 -0.49 -0.07; O 1.40 2.31 -0.48; O -1.17 0.42 -2.49; Zn -2.04 -0.94 1.66; O 2.77 -0.47 0.02; Ga -2.07 -1.05 -1.73; Ga -0.11 0.98 2.83; O 1.16 -2.66 0.83; O 1.62 -0.26 -2.56; O -0.78 -2.44 -1.68; O -1.87 1.13 2.15; Zn 2.81 1.18 -1.25; O -0.74 -1.03 3.09; O -2.08 2.64 -0.26; O 1.60 0.14 2.99; Zn 1.32 -1.79 2.64; O 0.31 2.71 2.12", "formation_energy_eV": {"r²SCAN": 3.12, "HSE06": 3.2, "DD-PBE0": 3.91, "HISS": 4.24, "HSE06, relaxed": 3.2}, "of_which_the_images'_correction_in_r²SCAN_eV": 0.28, "a_lower_form_one_hop_away": {"hop": "the vacancy moves", "barrier_in_r²SCAN_eV": 0.51, "formation_energy_eV": {"r²SCAN": 2.03, "HSE06": 2.28, "DD-PBE0": 3.0, "HISS": 3.52, "HSE06, relaxed": 2.31}}}, {"charge": "+1", "starting_structures": "5, of which 3 gave electrons to the conduction band", "no_form": "Its form gave its electrons to the conduction band at the full cutoff."}, {"charge": "0", "starting_structures": "38, of which 7 gave electrons to the conduction band", "trapped_electrons": {"of_the_highest_filled_level": "Zn with 3 O has 20% (and gains 0.52 e), In with 5 O has 14% (and gains 0.49 e)", "closest_of_those_metals": "Zn–In at 2.62 Å, against 3.43 in the perfect film"}, "film's_change": {"furthest_move": "O by 1.22 Å", "move_over_0.5_Å": "4 O and 2 Zn", "bonds_broken": "2 In–O and 2 Zn–O", "bonds_made": "1 In–O and 2 Zn–O"}, "atoms_within_3.5_Å_xyz": "Zn -0.81 -0.67 0.71; In 1.12 -1.50 -0.85; O -1.07 1.37 1.18; In -0.48 1.86 -1.03; O 1.45 2.33 -0.31; O -1.14 0.30 -2.51; O -2.67 -0.87 -0.06; Ga -0.01 0.94 2.75; O -0.77 -0.91 2.68; O 2.90 -0.55 0.14; O 1.69 -0.22 -2.50; Ga -2.08 -1.19 -1.85; O 1.22 -2.82 0.96; Zn 2.80 1.18 -1.18; O -0.97 -2.69 -1.86; Zn 1.42 -1.76 2.62; O 1.70 0.15 3.04", "trapped_electrons'_Kohn–Sham_level_eV": {"r²SCAN": -0.35, "HSE06": -0.86, "DD-PBE0": -1.57, "HISS": -1.33, "HSE06, relaxed": -0.95}, "formation_energy_eV": {"r²SCAN": 3.38, "HSE06": 3.17, "DD-PBE0": 3.22, "HISS": 3.74, "HSE06, relaxed": 3.14}}], "level_(+2/0)_from_the_conduction_edge_eV": {"r²SCAN": 0.13, "HSE06": -0.02, "DD-PBE0": -0.34, "HISS": -0.25, "HSE06, relaxed": -0.03}, "that_level_with_the_lower_forms_one_hop_away_eV": {"r²SCAN": 0.67, "HSE06": 0.44, "DD-PBE0": 0.11, "HISS": 0.11, "HSE06, relaxed": 0.42}, "stable_charge_at_the_conduction_edge,_before_any_hop": {"r²SCAN": "+2", "HSE06": "0", "DD-PBE0": "0", "HISS": "0", "HSE06, relaxed": "0"}, "those_methods_agree_on_it": false, "notes": ["Adding this defect and undoing it lowered the cell by 0.35 eV in r²SCAN, so the search began again from the lower cell, in which the chosen O may have moved, and all values are counted from that.", "In HSE06, DD-PBE0, HISS and relaxed HSE06, the other charge is the stable one after that hop."], "note_on_the_runs": "A run of rough relaxations has up to four, with the time of all and the steps of the longest.", "run_times": ["rough r²SCAN relaxations of a search, in our DFT code, 28 runs (161 to 162 atoms): 36 to 531 s each on 8 vCPUs (AMD EPYC, Intel Xeon).", "relaxations with a learned potential, and not DFT, 4 runs (161 atoms): 6 to 8 s each on one shared H100.", "rough r²SCAN relaxations of a search, in our DFT code, 45 runs (161 to 162 atoms): 102 to 1,416 s each on 4 vCPUs (AMD EPYC, Intel Xeon).", "r²SCAN relaxation and single point, in our DFT code, 5 runs (161 to 162 atoms): 141 to 605 s each on 8 vCPUs (AMD EPYC, Intel Xeon).", "single points in HSE06, DD-PBE0, HISS, with the search for lower states, in our DFT code, 4 runs (161 to 162 atoms): 40 to 86 s each on one H100.", "HSE06 relaxation and single point, in our DFT code, 4 runs (161 to 162 atoms): 23 to 53 s each on one H100.", "the molecule O₂ in each method, in our DFT code (2 atoms): 46 s on one H200.", "r²SCAN force constants by finite differences, in our DFT code (162 atoms): 364 s on 8 vCPUs (Intel Xeon).", "single points in r²SCAN, HSE06, DD-PBE0, HISS, with the search for lower states, in our DFT code (162 atoms): 138 s on one H100.", "single points in HSE06, with the search for lower states, in our DFT code (162 atoms): 44 s on one H100."]}